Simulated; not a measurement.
{"property": "binding energies and charge levels of a defect pair", "host": "rhombohedral LaAlO₃", "formula": "LaAlO3", "space_group": "R-3c", "defect": "Hf on a site of Al next to Sr on a site of La", "symbol": "Hf_Al–Sr_La", "method": "The defects' values and the gaps are calculated by DFT, and not measured. The main ones are the hybrid HSE06's, with PBE0's and r²SCAN's beside them where those were obtained. The program is the DFT code, a plane-wave PAW code, at 420 eV, with one mean-value k-point in each supercell. In every functional the cell is held at r²SCAN's lattice, and the host's sites and the distances between them are r²SCAN's. At each charge r²SCAN relaxed many starts in the small cell (sites, bonds made or broken, spins and random moves), and the best of those in the main cell. HSE06 then relaxed the best few at the charges that might be stable, with further starts where a carrier might settle on one atom. PBE0, whose gap is wider, relaxed HSE06's lowest states again. Charged cells have Kumagai and Oba's correction (Phys. Rev. B 89, 195205), by our own code, with the static permittivity. Band edges are the perfect crystal's in the same functional, a hybrid's from a coarse mesh plus r²SCAN's change to a fine one, and they aren't shifted to the measured gap. A hybrid's band edges have the atoms where its own relaxed perfect supercell has them. As a check of the size, r²SCAN's lowest structures were relaxed again in the large cell. There is no spin–orbit coupling, dispersion term or vibrational energy. Each run's spin is collinear and fixed. Open shells with no net spin were tried only on dangling bonds in a covalent crystal, or where some moments had turned over by themselves. Holes on separate anions were mostly tried only with parallel spins, so their net spin is undecided.", "known_error": "Against 60 measured levels of pairs, most of them in Si and none a deep one in an oxide, this method's HSE06 missed by 0.09 eV on average and by at most 0.42, so close levels or spins may be in the wrong order, and 14 of the 60 came out metastable or at or beyond a band's edge. Against 18 measured binding energies HSE06 missed by 0.21 eV on average and by at most 0.74, nearly always binding too strongly. Other functionals' values weren't checked against measurements. Levels in wide-gap oxides and nitrides are probably less sure, since they move with the share of exact exchange. The large cell moved about 95% of r²SCAN's levels and bindings by 0.09 eV or less, though it tends to move a layered host's further. Searching 61 defects again, with three times the random moves, found a lower state in HSE06 for 5 of them, by 0.2 to 0.5 eV, and at 7 of 183 stable charges.", "definitions": "The two parts are nearest neighbours of their kinds of site, and an interstitial lies beside its partner or on an atom beside it. A binding energy is the separate parts' energy less the pair's, so it's positive where they attract. At a fixed charge the parts share it in the cheapest way that their counted states allow, which may leave a hole (h⁺) or an electron (e⁻) to the crystal. At a given Fermi level each has its own stable charge, and electrons come and go at that level. A neutral defect is the lowest of its neutral state and its charged ones with their carriers given to the crystal, at the band's edge or self-trapped. Each charge has the lowest sites, shape and spin that were found for it, so a level may join states on unlike sites. Levels are thermodynamic. Stable charges, structures and unlabelled values are HSE06's. A level at or just beyond an edge is of a localised state, and may lie inside the real gap, above all where HSE06's is too narrow. Another functional's values are for the same charges, from its own valence band, and may lie outside its own gap. They're left out where no such state was obtained in it, or its lowest isn't counted. A state isn't counted if a carrier has over 30% of its weight spread on the far half of the atoms, so shallow, hydrogen-like levels are missing, and such a donor or acceptor shows as charged across the gap. Nor is one in which the host breaks down at an extreme charge, by joining its anions with more holes than the parts bring or by further atoms leaving their sites, though most that have a milder charge's shape do count, as do most pairs with v_O at +2. Such states weren't searched in full. A state's energy is its cell's less the perfect cell's, with its electrons exchanged at the valence band's top and no reservoir for its atoms. Its nearest atoms are in Å from its middle. An atom's moment is the spin in its share of the cell, which can be a neighbour's dangling bond's. A small v is a vacancy.", "notes_with_values_in_HSE06_unless_they_name_another_method": [], "band_gap_eV": {"HSE06": 5.46, "PBE0": 6.2, "r2SCAN": 4.4}, "binding_energies": {"at_fixed_charge": [{"reaction": "Hf_Al(+1) + Sr_La(+1) → Hf_Al–Sr_La(+2)", "binding_eV": {"HSE06": 0.03, "PBE0": 0.05}}, {"reaction": "Hf_Al(+1) + Sr_La(0) → Hf_Al–Sr_La(+1)", "binding_eV": {"HSE06": 0.11, "PBE0": 0.12}}, {"reaction": "Hf_Al(+1) + Sr_La(-1) → Hf_Al–Sr_La(0)", "binding_eV": {"HSE06": 0.23, "PBE0": 0.24, "r2SCAN": 0.24, "r2SCAN_in_the_large_cell": 0.21}}], "by_fermi_level_in_HSE06": [{"fermi_level": "the valence band's top", "reaction": "Hf_Al(+1) + Sr_La(+1) → Hf_Al–Sr_La(+2)", "binding_eV": {"HSE06": 0.03}}, {"fermi_level": "mid-gap", "reaction": "Hf_Al(+1) + Sr_La(-1) → Hf_Al–Sr_La(0)", "binding_eV": {"HSE06": 0.23}}, {"fermi_level": "the conduction band's bottom", "reaction": "Hf_Al(+1) + Sr_La(-1) → Hf_Al–Sr_La(0)", "binding_eV": {"HSE06": 0.23}}], "between_neutral_defects_in_HSE06": {"binding_eV": {"HSE06": 5.48}, "with_their_carriers_in_the_crystal": ["Hf_Al(+1)"]}}, "stable_charges_in_HSE06": [2, 1, 0], "charge_transition_levels": [{"transition": "(+2/+1)", "above_valence_band_eV": {"HSE06": 0.03, "PBE0": 0.4}, "below_conduction_band_in_HSE06_eV": 5.43}, {"transition": "(+1/0)", "above_valence_band_eV": {"HSE06": 0.1, "PBE0": 0.46}, "below_conduction_band_in_HSE06_eV": 5.37}], "parts_alone": {"Hf_Al": {"stable_charges_in_HSE06": [1], "charge_transition_levels": []}, "Sr_La": {"stable_charges_in_HSE06": [1, 0, -1], "charge_transition_levels": [{"transition": "(+1/0)", "above_valence_band_eV": {"HSE06": 0.11, "PBE0": 0.47}, "below_conduction_band_in_HSE06_eV": 5.36}, {"transition": "(0/-1)", "above_valence_band_eV": {"HSE06": 0.22, "PBE0": 0.58}, "below_conduction_band_in_HSE06_eV": 5.24}]}}, "states": [{"method": "HSE06", "charge": 2, "stable_for_fermi_levels_eV": [0.0, 0.03], "net_spin_μB": 2, "structure": "One Hf lies on a 6-fold site of Al, with 6 O at 2.01 to 2.03 Å. One Sr lies on a 12-fold site of La, with 12 O at 2.49 to 3.09 Å. Those two atoms are 3.36 Å apart. Its largest moments, in μB, are 0.63 on O, 0.54 on O and 0.10 on O.", "energy_eV": {"HSE06": -12475.015}, "of_which_Kumagai_Oba_correction_eV": 0.486, "nearest_atoms": ["Hf 1.39 -0.78 -0.51", "Sr -1.39 0.78 0.51", "O 1.69 0.78 0.71", "O 0.14 0.26 -1.69", "O 1.17 -2.38 -1.75", "O 2.96 -0.12 -1.62", "O -0.12 -1.43 0.67", "O 2.71 -1.88 0.57", "O -3.88 0.71 0.61", "O 0.04 2.94 0.50", "O -2.54 -0.13 -1.63", "O -2.66 3.16 0.51", "O -2.54 1.74 2.79", "O -1.47 -0.75 2.77", "O -1.46 2.40 -1.75", "O 0.15 1.48 2.73", "O -2.74 -1.77 0.57", "Al -3.93 2.30 1.64", "Al -3.95 -0.79 -0.55", "Al -1.29 0.78 -2.75", "Al -1.31 3.87 -0.58", "Al -1.24 0.83 3.82", "La 1.46 -0.82 2.84", "La 1.47 2.36 -1.72", "La -1.37 -2.37 -1.68", "La 4.21 0.77 0.57"], "next_state_found": {"method": "HSE06", "higher_by_eV": {"HSE06": 0.09}, "net_spin_μB": 2, "structure": "One Hf lies on a 6-fold site of Al, with 6 O at 2.00 to 2.03 Å. One Sr lies on a 12-fold site of La, with 12 O at 2.54 to 3.04 Å. Those two atoms are 3.32 Å apart. Its largest moments, in μB, are 0.60 on O, 0.53 on O and 0.12 on O."}}, {"method": "HSE06", "charge": 1, "stable_for_fermi_levels_eV": [0.03, 0.1], "net_spin_μB": 1, "structure": "One Hf lies on a 6-fold site of Al, with 6 O at 2.00 to 2.03 Å. One Sr lies on a 12-fold site of La, with 12 O at 2.50 to 3.05 Å. Those two atoms are 3.35 Å apart. Its largest moments, in μB, are 0.63 on O.", "energy_eV": {"HSE06": -12474.982}, "of_which_Kumagai_Oba_correction_eV": 0.193, "nearest_atoms": ["Hf 1.39 -0.76 -0.55", "Sr -1.39 0.76 0.55", "O -0.12 -1.48 0.54", "O 0.14 0.30 -1.73", "O 1.66 0.81 0.68", "O 1.17 -2.34 -1.80", "O 2.97 -0.11 -1.65", "O 2.70 -1.85 0.55", "O -3.89 0.75 0.58", "O 0.02 2.96 0.49", "O -2.55 -0.12 -1.65", "O -1.45 -0.77 2.74", "O -2.56 1.73 2.77", "O -2.66 3.20 0.52", "O 0.14 1.49 2.73", "O -2.76 -1.74 0.55", "O -1.48 2.42 -1.76", "Al -3.94 2.32 1.63", "Al -3.97 -0.76 -0.55", "Al -1.29 0.79 3.80", "Al -1.32 -2.33 1.65", "Al -1.31 0.81 -2.77", "Al -1.32 3.90 -0.59", "La 1.39 -0.77 2.81", "La 1.45 2.40 -1.74", "La -1.38 -2.34 -1.68"], "next_state_found": {"method": "HSE06", "higher_by_eV": {"HSE06": 0.03}, "net_spin_μB": 1, "structure": "One Hf lies on a 6-fold site of Al, with 6 O at 2.00 to 2.03 Å. One Sr lies on a 12-fold site of La, with 12 O at 2.55 to 2.98 Å. Those two atoms are 3.32 Å apart. Its largest moments, in μB, are 0.52 on O and 0.10 on O."}}, {"method": "HSE06", "charge": 0, "stable_for_fermi_levels_eV": [0.1, 5.46], "net_spin_μB": 0, "structure": "One Hf lies on a 6-fold site of Al, with 6 O at 2.00 to 2.03 Å. One Sr lies on a 12-fold site of La, with 12 O at 2.52 to 3.04 Å. Those two atoms are 3.36 Å apart.", "energy_eV": {"HSE06": -12474.887}, "of_which_Kumagai_Oba_correction_eV": 0, "nearest_atoms": ["Hf 1.37 -0.80 -0.56", "Sr -1.37 0.80 0.56", "O -0.13 -1.45 0.60", "O 0.12 0.24 -1.75", "O 1.67 0.83 0.60", "O 1.11 -2.43 -1.73", "O 2.68 -1.86 0.57", "O 2.94 -0.23 -1.71", "O -3.88 0.74 0.54", "O 0.01 2.97 0.50", "O -2.58 1.67 2.75", "O 0.15 1.37 2.74", "O -2.57 -0.19 -1.68", "O -1.50 2.35 -1.72", "O -2.72 3.22 0.54", "O -1.51 -0.85 2.79", "O -2.77 -1.77 0.55", "Al -3.97 2.28 1.62", "Al -1.30 3.84 -0.56", "Al -1.30 0.74 3.81", "Al -3.98 -0.80 -0.55", "Al -1.32 0.77 -2.77", "Al 1.39 2.33 1.65", "Al -1.33 -2.36 1.65", "La 1.37 -0.80 2.81", "La 1.38 -0.80 -3.93"]}], "search": {"charges_tried": [-2, -1, 0, 1, 2], "r2SCAN_relaxations_in_the_small_cell": 190, "r2SCAN_relaxations_in_the_main_cell": 7, "HSE06_relaxations": 9}, "host_crystal": {"lattice": "relaxed in r²SCAN", "primitive_cell_Å": ["-2.6840 1.5496 4.3700", "-2.6840 -1.5496 -4.3700", "0.0000 -3.0992 4.3700"], "atoms_Å": ["La -2.6840 -1.5496 -1.0925", "La -2.6840 -1.5496 5.4625", "Al 0.0000 0.0000 0.0000", "Al -2.6840 -1.5496 2.1850", "O -2.8458 0.0000 3.2775", "O -2.5221 -3.0992 1.0925", "O -3.9450 -2.4646 3.2775", "O -1.4229 -0.6346 1.0925", "O -1.2610 -2.1842 3.2775", "O -4.1069 -0.9150 1.0925"], "static_permittivity_in_r2SCAN_xx_yy_zz": [25.7, 25.7, 28.8], "supercells": {"small": {"atoms": 80, "nearest_image_Å": 10.7}, "main": {"atoms": 160, "nearest_image_Å": 13.1, "matrix": [[-1, 1, -1], [-1, 1, 3], [3, 1, -1]], "k_point": [0.23, -0.23, -0.25]}, "large": {"atoms": 330, "nearest_image_Å": 16.1}}}, "run_times": ["search of many r²SCAN relaxations, four at a time, in the small cell, 8 runs (80 atoms): 603 to 1,114 s each on 16 vCPUs (AMD EPYC, Intel Xeon).", "r²SCAN relaxation, in the main cell, 8 runs: 46 to 415 s each on 8 vCPUs (AMD EPYC).", "HSE06 band edges, in the primitive cell (10 atoms): 12 s on 32 vCPUs (AMD EPYC).", "r²SCAN band edges, in the primitive cell, 2 runs (10 atoms): 6 to 11 s each on 32 vCPUs (AMD EPYC).", "HSE06 relaxation, in the main cell, 10 runs: 6 to 31 s each on one H100.", "r²SCAN relaxation, in the large cell, 2 runs: 5 to 7 s each on one H100.", "PBE0 relaxation, in the main cell, 4 runs: 6 to 19 s each on one H100.", "PBE0 band edges, in the primitive cell (10 atoms): 12 s on 32 vCPUs (AMD EPYC).", "HSE06 band edges, in the primitive cell (10 atoms): 35 s on 16 vCPUs (Intel Xeon).", "PBE0 band edges, in the primitive cell (10 atoms): 26 s on 16 vCPUs (Intel Xeon)."]}